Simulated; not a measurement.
{"formula": "Ag2ZnPdF6", "space_group": "P2_1/c", "property": "relaxed structure and formation energy", "method": {"name": "r²SCAN", "program": "dft", "known_error": "On oxides and halides in our tests, it missed measured formation enthalpies by 0.07 eV per atom and volumes by 1% on average. Its competing phases and elements may have used one too. Put on one zero, their energies agreed within 0.13 meV per atom in nine of ten, but about one magnetic run in fifty ended in another state."}, "notes": ["The hull is built from a list of measured and predicted phases of these elements, in the same method. Most of those were relaxed by a learned potential and then loosely by DFT, which in a few left the potential's cell as it was.", "In our tests the cohesive energies of 22 transition metals missed by 0.4 eV per atom on average, and a compound carries its elements' errors in proportion.", "A label such as F1 counts that element's sites, in the structure's order.", "Our list of phases has no other structure of this formula, so none was compared.", "r²SCAN puts Cu's and Ag's filled d levels too high, so such a compound's gap is typically 1 to 2 eV too narrow, and can close."], "structure": {"cell": {"a": 4.825, "b": 5.543, "c": 10.47, "beta": 106.77}, "sites": [["Ag", "4e", 0.231, 0.0365, 0.7203], ["Zn", "2a", 0, 0, 0], ["Pd", "2d", 0.5, 0, 0.5], ["F", "4e", 0.1675, 0.2128, 0.419], ["F", "4e", 0.2408, 0.7322, 0.4194], ["F", "4e", 0.2797, 0.0247, 0.1732]], "relaxed_in": "r²SCAN", "before_relaxation": {"source": "a calculated one from the Alexandria database", "space_group": "P2_1/c", "cell": {"a": 4.937, "b": 5.668, "c": 10.83, "beta": 107.89}, "sites": [["Ag", "4e", 0.2335, 0.0348, 0.7188], ["Zn", "2a", 0, 0, 0], ["Pd", "2d", 0.5, 0, 0.5], ["F", "4e", 0.1733, 0.2175, 0.4166], ["F", "4e", 0.2288, 0.7408, 0.419], ["F", "4e", 0.2865, 0.0276, 0.1692]]}}, "values": {"formation_energy_eV_per_atom": -1.662, "energy_above_hull_meV_per_atom": 16, "cohesive_energy_eV_per_atom": 3.32, "band_gap_eV": 1.54, "gap_is_direct": false, "least_direct_gap_eV": 1.59, "density_g_per_cm3": 6.21, "volume_Å3_per_atom": 13.41, "magnetic_order": "none", "dimensions_of_bonding": 3, "is_polar": false, "nearest_neighbours_Å": {"Zn–F": 1.93, "Pd–F": 1.97, "Ag–F": 2.33}, "neighbours": {"Ag": "6 F at 2.33 to 2.65 Å and 1 Pd at 2.96 Å [1 more F at 3.00 Å]", "Zn": "6 F (2 at 1.93 and 4 at 2.07 Å) [ZnF₆ octahedron, angles 84 to 96°]", "Pd": "4 F (2 at 1.97 and 2 at 1.98 Å) and 2 Ag at 2.96 Å [PdF₄ square, angles 86 to 94°]", "F1": "1 Pd at 1.98 Å, 1 Zn at 2.07 Å (Pd–F–Zn 130°) and 2 Ag at 2.47 and 2.59 Å", "F2": "1 Pd at 1.97 Å, 1 Zn at 2.07 Å (Pd–F–Zn 131°) and 2 Ag at 2.55 and 2.65 Å", "F3": "1 Zn at 1.93 Å and 2 Ag at 2.33 and 2.51 Å"}, "shortest_distances_of_other_pairs_Å": {"Ag–Zn": 3.42, "Zn–Pd": 3.67, "Ag–Ag": 3.72}, "lowest_mixture_of_other_formulas": [{"formula": "Ag2PdF4", "space_group": "P2_1/c", "share_of_atoms": 0.7, "formation_energy_eV_per_atom": -1.288, "structure_is_by_analogy": true}, {"formula": "ZnF2", "space_group": "P4_2/mnm", "share_of_atoms": 0.3, "formation_energy_eV_per_atom": -2.591, "structure_is_from": "the Materials Project"}], "energy_above_that_mixture_meV_per_atom": 16}, "notes_on_the_results": {"notes": ["DFT reaches this structure both by itself and after a learned potential has taken the relaxation's first steps. No distortion of lower symmetry was looked for, except any that an order of spins or orbitals brings, so the crystal may be unstable against one.", "Through its 6 F, Ag shares edges with 2 Ag, 2 Zn and 1 Pd, and corners with 2 Ag (Ag–F–Ag 101°), 2 Zn and 2 Pd. Through its 6 F, Zn shares edges with 4 Ag, and corners with 4 Ag and 4 Pd. Through its 4 F, Pd shares edges with 2 Ag, and corners with 4 Ag and 4 Zn.", "The formation energy is relative to fcc Ag, hcp Zn, fcc Pd (ferromagnetic in r²SCAN, unlike the real metal; the moments lower that metal by about 10 meV per Pd atom) and F₂ molecules.", "No moments survive from a start with parallel spins.", "The band gap is indirect, from Γ to the zone-boundary point k = (0, 0.5, 0.5). The least direct gap lies at a point near k = (0, 0.48, 0.02). Here k is in the reciprocal axes of the conventional cell."]}, "run_times": {"relaxation_and_ground_state": ["The learned potential PET-MAD, first guess at the structure, which DFT may not use (20 atoms): 23 s on 4 vCPUs (AMD EPYC).", "r²SCAN single point, 2 runs (20 atoms, spin-polarised): 18 s (36 k-points) and 21 s (40 k-points) on 4 vCPUs (AMD EPYC).", "r²SCAN single point (20 atoms, 144 k-points): 10 s on 16 vCPUs (AMD EPYC).", "r²SCAN relaxation, 2 runs (20 atoms): 11 s (24 k-points, 6 steps) and 16 s (40 k-points, 8 steps) on 16 vCPUs (AMD EPYC).", "r²SCAN single point with band energies, 2 runs (20 atoms, 36 k-points): 10 s (bands at 36 k-points) and 14 s (bands at 103 k-points) on 16 vCPUs (AMD EPYC).", "r²SCAN single point with band energies, 2 runs (20 atoms, 36 k-points): 11 s (bands at 10 k-points) and 12 s (bands at 15 k-points) on 4 vCPUs (AMD EPYC).", "Together these used 22 vCPU-minutes."]}}